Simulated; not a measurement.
{"formula": "Ba2Y(BO3)2Cl", "space_group": "P2_1/m", "property": "infrared spectrum", "method": {"name": "r²SCAN, from the harmonic vibrations at Γ and the Born charges", "program": "dft", "known_error": "In our tests of r²SCAN on 200 measured infrared and Raman lines of 41 crystals, half of the frequencies were within 1.6% and nine in ten within 7%, soft ones worst, but no intensity was compared with a measurement."}, "notes": ["By symmetry, the optical modes are 22Ag + 14Bg, seen in Raman spectra alone; and 13Au + 20Bu, seen in infrared spectra alone.", "Only a few kinds of bond are examined in naming a mode's motion, so it may also stretch others.", "The lines are at their harmonic, transverse frequencies. Stability away from Γ wasn't calculated. Intensities are areas, averaged over directions and for a mole of the formula as it's written. A relative one has the largest as 100, and is null where symmetry forbids the line. Brackets give the direction of the field that is absorbed. Only the main shares of the kinetic energy are given.", "The remaining notes are on the crystal's structure and ground state.", "The gap in r²SCAN is typically 20 to 30% too narrow, by our tests."], "caution": "Some of these results are doubtful; see the notes after them.", "structure": {"cell": {"a": 6.436, "b": 5.308, "c": 11.31, "beta": 96.08}, "sites": [["Ba", "2e", 0.0923, 0.25, 0.2061], ["Ba", "2e", 0.3428, 0.25, 0.5751], ["Y", "2e", 0.3471, 0.25, 0.9131], ["B", "2e", 0.6237, 0.25, 0.2746], ["B", "2e", 0.7895, 0.25, 0.9269], ["O", "2e", 0.4758, 0.25, 0.3535], ["O", "2e", 0.9924, 0.25, 0.9059], ["O", "4f", 0.2913, 0.5278, 0.7624], ["O", "4f", 0.3247, 0.5303, 0.0656], ["Cl", "2e", 0.8509, 0.25, 0.5862]], "relaxed_in": "r²SCAN", "starting_structure": "a calculated one from the Materials Project"}, "values": {"infrared_active_lines": 33, "strongest_line_cm-1": 1183, "its_intensity_km_per_mol": 1940, "total_intensity_km_per_mol": 8826, "highest_polar_longitudinal_frequency_cm-1": 1401, "lines": [{"frequency_cm-1": 53, "symmetry": "Bu (⊥ b)", "relative_intensity": 0, "raman_active": false, "kinetic_energy": "Ba 55%, Y 16%, Cl 16%"}, {"frequency_cm-1": 55, "symmetry": "Bg", "relative_intensity": null, "raman_active": true, "kinetic_energy": "Ba 80%, O 15%"}, {"frequency_cm-1": 56, "symmetry": "Au (∥ b)", "relative_intensity": 0, "raman_active": false, "kinetic_energy": "Ba 70%"}, {"frequency_cm-1": 62, "symmetry": "Ag", "relative_intensity": null, "raman_active": true, "kinetic_energy": "Ba 82%"}, {"frequency_cm-1": 72, "symmetry": "Ag", "relative_intensity": null, "raman_active": true, "kinetic_energy": "Ba 79%"}, {"frequency_cm-1": 82, "symmetry": "Bu (⊥ b)", "relative_intensity": 4, "raman_active": false, "kinetic_energy": "Ba 62%, Cl 34%"}, {"frequency_cm-1": 82, "symmetry": "Bg", "relative_intensity": null, "raman_active": true, "kinetic_energy": "Ba 89%"}, {"frequency_cm-1": 83, "symmetry": "Ag", "relative_intensity": null, "raman_active": true, "kinetic_energy": "Ba 62%, Cl 26%"}, {"frequency_cm-1": 89, "symmetry": "Au (∥ b)", "relative_intensity": 8, "raman_active": false, "kinetic_energy": "Cl 57%, Ba 28%"}, {"frequency_cm-1": 100, "symmetry": "Ag", "relative_intensity": null, "raman_active": true, "kinetic_energy": "Cl 48%, Ba 41%"}, {"frequency_cm-1": 101, "symmetry": "Bg", "relative_intensity": null, "raman_active": true, "kinetic_energy": "Cl 66%, O 28%"}, {"frequency_cm-1": 108, "symmetry": "Bu (⊥ b)", "relative_intensity": 1, "raman_active": false, "kinetic_energy": "Cl 41%, Ba 30%, Y 19%"}, {"frequency_cm-1": 109, "symmetry": "Au (∥ b)", "relative_intensity": 1, "raman_active": false, "kinetic_energy": "Ba 39%, Y 28%, O 19%"}, {"frequency_cm-1": 114, "symmetry": "Ag", "relative_intensity": null, "raman_active": true, "kinetic_energy": "Ba 77%"}, {"frequency_cm-1": 123, "symmetry": "Bg", "relative_intensity": null, "raman_active": true, "kinetic_energy": "O 67%"}, {"frequency_cm-1": 127, "symmetry": "Bu (⊥ b)", "relative_intensity": 1, "raman_active": false, "kinetic_energy": "Ba 72%, O 16%"}, {"frequency_cm-1": 145, "symmetry": "Ag", "relative_intensity": null, "raman_active": true, "kinetic_energy": "Y 39%, O 32%, Ba 24%"}, {"frequency_cm-1": 145, "symmetry": "Bu (⊥ b)", "relative_intensity": 8, "raman_active": false, "kinetic_energy": "Ba 33%, O 25%, Cl 19%"}, {"frequency_cm-1": 150, "symmetry": "Au (∥ b)", "relative_intensity": 0, "raman_active": false, "kinetic_energy": "O 81%", "motion": "turns BO₃ groups"}, {"frequency_cm-1": 156, "symmetry": "Bu (⊥ b)", "relative_intensity": 11, "raman_active": false, "kinetic_energy": "Cl 46%, Ba 26%, O 15%"}, {"frequency_cm-1": 156, "symmetry": "Bg", "relative_intensity": null, "raman_active": true, "kinetic_energy": "O 56%, Y 17%, Cl 17%"}, {"frequency_cm-1": 162, "symmetry": "Ag", "relative_intensity": null, "raman_active": true, "kinetic_energy": "Cl 88%"}, {"frequency_cm-1": 178, "symmetry": "Ag", "relative_intensity": null, "raman_active": true, "kinetic_energy": "Y 47%, O 39%"}, {"frequency_cm-1": 178, "symmetry": "Bg", "relative_intensity": null, "raman_active": true, "kinetic_energy": "O 49%, Y 41%"}, {"frequency_cm-1": 182, "symmetry": "Bu (⊥ b)", "relative_intensity": 1, "raman_active": false, "kinetic_energy": "O 77%"}, {"frequency_cm-1": 188, "symmetry": "Au (∥ b)", "relative_intensity": 2, "raman_active": false, "kinetic_energy": "O 75%, Y 17%"}, {"frequency_cm-1": 201, "symmetry": "Au (∥ b)", "relative_intensity": 0, "raman_active": false, "kinetic_energy": "O 97%", "motion": "turns BO₃ groups"}, {"frequency_cm-1": 203, "symmetry": "Ag", "relative_intensity": null, "raman_active": true, "kinetic_energy": "Y 46%, O 32%"}, {"frequency_cm-1": 207, "symmetry": "Bu (⊥ b)", "relative_intensity": 6, "raman_active": false, "kinetic_energy": "O 65%, Cl 21%"}, {"frequency_cm-1": 208, "symmetry": "Ag", "relative_intensity": null, "raman_active": true, "kinetic_energy": "O 78%"}, {"frequency_cm-1": 228, "symmetry": "Bg", "relative_intensity": null, "raman_active": true, "kinetic_energy": "O 82%", "motion": "turns BO₃ groups"}, {"frequency_cm-1": 242, "symmetry": "Bu (⊥ b)", "relative_intensity": 21, "raman_active": false, "kinetic_energy": "O 72%"}, {"frequency_cm-1": 243, "symmetry": "Au (∥ b)", "relative_intensity": 20, "raman_active": false, "kinetic_energy": "O 76%, Y 15%"}, {"frequency_cm-1": 247, "symmetry": "Bg", "relative_intensity": null, "raman_active": true, "kinetic_energy": "O 94%", "motion": "turns BO₃ groups"}, {"frequency_cm-1": 248, "symmetry": "Ag", "relative_intensity": null, "raman_active": true, "kinetic_energy": "O 80%"}, {"frequency_cm-1": 265, "symmetry": "Ag", "relative_intensity": null, "raman_active": true, "kinetic_energy": "O 73%, B 16%", "motion": "shifts BO₃ groups"}, {"frequency_cm-1": 271, "symmetry": "Bg", "relative_intensity": null, "raman_active": true, "kinetic_energy": "O 73%, Y 24%", "motion": "stretches Y–O"}, {"frequency_cm-1": 272, "symmetry": "Au (∥ b)", "relative_intensity": 0, "raman_active": false, "kinetic_energy": "O 95%", "motion": "turns BO₃ groups"}, {"frequency_cm-1": 275, "symmetry": "Bu (⊥ b)", "relative_intensity": 20, "raman_active": false, "kinetic_energy": "O 59%, Y 33%", "motion": "shifts BO₃ groups"}, {"frequency_cm-1": 313, "symmetry": "Au (∥ b)", "relative_intensity": 19, "raman_active": false, "kinetic_energy": "O 84%", "motion": "turns BO₃ groups"}, {"frequency_cm-1": 319, "symmetry": "Bu (⊥ b)", "relative_intensity": 14, "raman_active": false, "kinetic_energy": "O 75%, Y 17%"}, {"frequency_cm-1": 323, "symmetry": "Bg", "relative_intensity": null, "raman_active": true, "kinetic_energy": "O 96%", "motion": "turns BO₃ groups"}, {"frequency_cm-1": 333, "symmetry": "Ag", "relative_intensity": null, "raman_active": true, "kinetic_energy": "O 73%", "motion": "shifts BO₃ groups"}, {"frequency_cm-1": 349, "symmetry": "Bu (⊥ b)", "relative_intensity": 8, "raman_active": false, "kinetic_energy": "O 63%, Y 19%, B 15%", "motion": "shifts BO₃ groups"}, {"frequency_cm-1": 355, "symmetry": "Ag", "relative_intensity": null, "raman_active": true, "kinetic_energy": "O 69%, B 19%", "motion": "shifts BO₃ groups"}, {"frequency_cm-1": 562, "symmetry": "Au (∥ b)", "relative_intensity": 0, "raman_active": false, "kinetic_energy": "O 90%", "motion": "bends BO₃ groups"}, {"frequency_cm-1": 583, "symmetry": "Bg", "relative_intensity": null, "raman_active": true, "kinetic_energy": "O 89%", "motion": "bends BO₃ groups"}, {"frequency_cm-1": 583, "symmetry": "Au (∥ b)", "relative_intensity": 0, "raman_active": false, "kinetic_energy": "O 89%", "motion": "bends BO₃ groups"}, {"frequency_cm-1": 591, "symmetry": "Bg", "relative_intensity": null, "raman_active": true, "kinetic_energy": "O 90%", "motion": "bends BO₃ groups"}, {"frequency_cm-1": 596, "symmetry": "Ag", "relative_intensity": null, "raman_active": true, "kinetic_energy": "O 92%", "motion": "bends BO₃ groups"}, {"frequency_cm-1": 601, "symmetry": "Bu (⊥ b)", "relative_intensity": 2, "raman_active": false, "kinetic_energy": "O 91%", "motion": "bends BO₃ groups"}, {"frequency_cm-1": 643, "symmetry": "Ag", "relative_intensity": null, "raman_active": true, "kinetic_energy": "O 91%", "motion": "bends BO₃ groups"}, {"frequency_cm-1": 658, "symmetry": "Bu (⊥ b)", "relative_intensity": 1, "raman_active": false, "kinetic_energy": "O 87%", "motion": "bends BO₃ groups"}, {"frequency_cm-1": 747, "symmetry": "Ag", "relative_intensity": null, "raman_active": true, "kinetic_energy": "B 78%, O 22%", "motion": "bends BO₃ groups"}, {"frequency_cm-1": 747, "symmetry": "Bu (⊥ b)", "relative_intensity": 14, "raman_active": false, "kinetic_energy": "B 79%, O 20%", "motion": "bends BO₃ groups"}, {"frequency_cm-1": 757, "symmetry": "Bu (⊥ b)", "relative_intensity": 1, "raman_active": false, "kinetic_energy": "B 76%, O 24%", "motion": "bends BO₃ groups"}, {"frequency_cm-1": 760, "symmetry": "Ag", "relative_intensity": null, "raman_active": true, "kinetic_energy": "B 77%, O 23%", "motion": "bends BO₃ groups"}, {"frequency_cm-1": 943, "symmetry": "Ag", "relative_intensity": null, "raman_active": true, "kinetic_energy": "O 100%", "motion": "stretches B–O symmetrically"}, {"frequency_cm-1": 945, "symmetry": "Bu (⊥ b)", "relative_intensity": 0, "raman_active": false, "kinetic_energy": "O 100%", "motion": "stretches B–O symmetrically"}, {"frequency_cm-1": 957, "symmetry": "Bu (⊥ b)", "relative_intensity": 0, "raman_active": false, "kinetic_energy": "O 99%", "motion": "stretches B–O symmetrically"}, {"frequency_cm-1": 966, "symmetry": "Ag", "relative_intensity": null, "raman_active": true, "kinetic_energy": "O 99%", "motion": "stretches B–O symmetrically"}, {"frequency_cm-1": 1183, "symmetry": "Au (∥ b)", "relative_intensity": 100, "raman_active": false, "kinetic_energy": "B 75%, O 25%", "motion": "stretches B–O antisymmetrically"}, {"frequency_cm-1": 1203, "symmetry": "Bg", "relative_intensity": null, "raman_active": true, "kinetic_energy": "B 74%, O 26%", "motion": "stretches B–O antisymmetrically"}, {"frequency_cm-1": 1212, "symmetry": "Au (∥ b)", "relative_intensity": 39, "raman_active": false, "kinetic_energy": "B 75%, O 25%", "motion": "stretches B–O antisymmetrically"}, {"frequency_cm-1": 1217, "symmetry": "Bg", "relative_intensity": null, "raman_active": true, "kinetic_energy": "B 75%, O 25%", "motion": "stretches B–O antisymmetrically"}, {"frequency_cm-1": 1268, "symmetry": "Bu (⊥ b)", "relative_intensity": 94, "raman_active": false, "kinetic_energy": "B 74%, O 26%", "motion": "stretches B–O antisymmetrically"}, {"frequency_cm-1": 1283, "symmetry": "Ag", "relative_intensity": null, "raman_active": true, "kinetic_energy": "B 73%, O 27%", "motion": "stretches B–O antisymmetrically"}, {"frequency_cm-1": 1341, "symmetry": "Ag", "relative_intensity": null, "raman_active": true, "kinetic_energy": "B 74%, O 26%", "motion": "stretches B–O antisymmetrically"}, {"frequency_cm-1": 1349, "symmetry": "Bu (⊥ b)", "relative_intensity": 55, "raman_active": false, "kinetic_energy": "B 72%, O 28%", "motion": "stretches B–O antisymmetrically"}]}, "ground_state": {"method": "r²SCAN", "program": "dft", "energy_above_hull_meV_per_atom": 0, "magnetic_order": "none"}, "notes_on_the_results": {"notes": ["The second strongest line, at 1268 cm⁻¹, is 94% as strong as the strongest, so a small error could make them change places.", "The Born charges, as means over directions and each element's atoms, are 2.67 for Ba, 3.87 for Y, 2.06 for B, −2.01 for O and −1.30 for Cl. A line's dipole needn't follow from the mean Born charges, since their principal values run from 0.41 to 3.01 for B and from −3.14 to −1.16 for O."]}, "run_times": {"this_property": ["r²SCAN DFPT Γ-point phonons, permittivity and Born charges with their ground state (24 atoms, 24 k-points, further k-points of its own for the field's response): 1.9 min on 4 vCPUs (AMD EPYC)."]}}